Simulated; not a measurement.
{"formula": "PbCuScS3", "space_group": "Cmcm", "property": "effective masses", "method": {"name": "r²SCAN without spin–orbit coupling or phonons, as the bare bands' conductivity masses, averaged over each edge's carriers at 300 K", "program": "The DFT code and BoltzTraP2 26.3.1", "known_error": "Without spin–orbit coupling, masses in compounds of Tl, Pb, Bi, Po or At can be far off, and in our tests on two lead chalcogenides were about four times the measured ones or more."}, "notes": ["A carrier's mass is the harmonic mean over directions.", "The distance to the next band is the least at one k-point, among the states within 0.1 eV of the edge.", "Spin–orbit coupling on its heavy atoms can change the masses markedly.", "Coordinates of k are in the reciprocal axes of the conventional cell.", "The remaining notes are on the crystal's structure and ground state.", "r²SCAN puts Cu's and Ag's filled d levels too high, so such a compound's gap is typically 0.6 to 1.1 eV too narrow, and can close.", "With spin–orbit coupling a gap in r²SCAN is usually too narrow, so it needn't be nearer the real one than the gap without."], "caution": "Some of these results are doubtful; see the notes after them.", "values": {"electron_mass_mₑ": 0.76, "electron_masses_by_direction_mₑ": {"along a": 0.53, "along b": 0.82, "along c": 1.2}, "electron_density_of_states_mass_mₑ": 2.0, "effective_density_of_conduction_states_at_300_K_per_cm3": 6.9e+19, "conduction_bottom_at": "near k = (0.4, 1, 0)", "distance_to_the_next_conduction_band_eV": 0.19, "hole_mass_mₑ": 1.1, "hole_masses_by_direction_mₑ": {"along a": 0.57, "along c": 1.7, "along b": 3.6}, "hole_density_of_states_mass_mₑ": 1.8, "effective_density_of_valence_states_at_300_K_per_cm3": 6.3e+19, "valence_top_at": "zone-boundary point k = (0, 1, 0)", "distance_to_the_next_valence_band_eV": 0.01}, "structure": {"cell": {"a": 3.802, "b": 12.921, "c": 9.754}, "sites": [["Pb", "4c", 0, 0.25, 0.25], ["Cu", "4c", 0, 0.5322, 0.25], ["Sc", "4a", 0, 0, 0], ["S", "4c", 0, 0.9276, 0.25], ["S", "8f", 0, 0.3674, 0.5572]], "relaxed_in": "r²SCAN", "starting_structure": "a calculated one, made by putting other elements into a structure from the Materials Project or the Crystallography Open Database and relaxing it with the learned potential PET-OMat"}, "ground_state": {"method": "r²SCAN", "program": "dft", "energy_above_hull_meV_per_atom": 0, "magnetic_order": "none"}, "notes_on_the_results": {"notes": ["HSE06 puts the valence top at Γ, so the holes' masses may differ from these."]}, "run_times": {"this_property": ["r²SCAN single point with band energies, 2 runs (12 atoms, 48 k-points): 9 s (bands at 1 k-point) and 23 s (bands at 66 k-points) on 4 vCPUs (Intel Xeon).", "r²SCAN single point with band energies, 5 runs (12 atoms, 48 k-points): from 7 s (bands at 251 k-points) to 21 s (bands at 278 k-points) on 16 vCPUs, summing to 62 s.", "BoltzTraP2, band interpolation and Boltzmann transport (12 atoms, 6 bands, 814 irreducible k-points): 30 s on 4 vCPUs (AMD EPYC).", "Together these used 21 vCPU-minutes."]}}